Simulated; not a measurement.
{"formula": "BiInS2", "space_group": "P3m1", "property": "refractive index and optical absorption", "method": {"name": "r²SCAN with spin–orbit coupling, by independent particles, with the shift that would give HSE06's gap without the coupling, and without excitons, local fields or phonons", "program": "dft", "known_error": "In our tests it missed 15 measured gaps of compounds of Tl, Pb or Bi by 0.4 eV on average, mostly too low, and eight refractive indices were 4% too high."}, "notes": ["Each transition is smeared by 0.1 eV, which limits how well an onset is placed.", "Local fields would lower the index and the absorption most for light polarised perpendicular to its layers. In our tests on four layered semiconductors, that index less the one within the layers was 0.2 to 0.6 too high, so a large birefringence may be half the real one, and a small one many times too small or of the wrong sign.", "The remaining notes are on the crystal's structure and ground state.", "Without spin–orbit coupling, the gap in r²SCAN+rVV10 of a compound of Pb, Bi or Po can be far wider than the real one, as it is in PbTe and Bi₂Te₃.", "With spin–orbit coupling a gap in r²SCAN+rVV10 is usually too narrow, so it needn't be nearer the real one than the gap without."], "values": {"refractive_index_at_long_wavelengths": 3.56, "electronic_permittivity": 12.7, "refractive_index_at_589_nm": 4.39, "refractive_index_at_589_nm_by_polarisation": {"across c": 4.44, "along c": 4.32}, "birefringence_at_long_wavelengths": 0.019, "birefringence_at_589_nm": 0.113, "abbe_number": null, "onset_of_direct_absorption_at_1_per_μm_eV": 1.07, "onset_above_band_gap_eV": 0.0, "onset_of_direct_absorption_at_10_per_μm_eV": 1.64, "direct_absorption_at_589_nm_per_μm": 29, "efficiency_of_an_ideal_solar_cell_0.5_μm_thick_by_direct_absorption_percent": 31.5}, "structure": {"cell": {"a": 3.97, "c": 8.609}, "sites": [["Bi", "1a", 0, 0, 0], ["In", "1b", "1/3", "2/3", 0.4176], ["S", "1b", "1/3", "2/3", 0.8291], ["S", "1c", "2/3", "1/3", 0.2169]], "relaxed_in": "r²SCAN+rVV10", "starting_structure": "a calculated one from the Alexandria database"}, "ground_state": {"method": "r²SCAN+rVV10", "program": "dft", "energy_above_hull_meV_per_atom": 215, "magnetic_order": "none"}, "notes_on_the_results": {"notes": ["Every transition is moved up by 0.20 eV, which without the coupling would make the least direct gap 1.76 eV, as in HSE06. The coupling narrows r²SCAN's least direct gap by 0.69 eV, to 0.86 eV, which the shift makes 1.07 eV. The band gap is taken as 1.07 eV too, since the change in r²SCAN's would leave the one in HSE06 at 1.09 eV, above that direct gap.", "The polarisations' onsets lie close together: their spread, from where one reaches 1 per μm to where all do, is 0.03 eV.", "Up to 8 eV, the mean ε₂, smoothed by 0.1 eV, has peaks of 14 at 2.3 eV and 16 at 4.1 eV.", "Light of 589 nm lies above the direct gap, so the index there is the real part of a complex one, which we haven't tested and which can change fast with the wavelength. The mean index doesn't rise from 656 nm to 486, where it is 4.35 and 3.64, so it has no Abbe number.", "Sunlight (AM1.5G) offers 45.0 mA/cm² above the band gap of 1.07 eV, of which a film 500 nm thick on a mirror, with no reflection at its front, absorbs 44.2. With only the radiative loss of a perfect absorber with that gap, a film's efficiency would be 31.5%.", "Without the coupling, by the same functional and shift, absorption would reach 1 per μm at 1.76 eV, which is 0.18 eV above its band gap of 1.58 eV; at 589 nm the absorption would be 13 per μm and the index 4.21; a film's efficiency would be 24.3%.", "The remaining notes are on the crystal's structure and ground state.", "Another structure of this formula, one from Alexandria in space group P2_1/m, lies 186 meV per atom below the crystal."]}, "run_times": {"this_property": ["r²SCAN single point, 2 runs (4 atoms): 4 s (72 k-points) and 7 s (450 k-points) on 4 vCPUs (Intel Xeon).", "r²SCAN single point with band energies, 3 runs (4 atoms, 72 k-points): from 7 s (bands at 24 k-points) to 17 s (bands at 79 k-points) on 4 vCPUs (Intel Xeon), summing to 32 s.", "HSE06 single point with band energies (4 atoms, 196 k-points, bands at 6 k-points): 38 s on 16 vCPUs (Intel Xeon).", "r²SCAN+SOC single point with band energies (4 atoms, 72 k-points, with a search for the band edges over many further k-points): 7 s on 16 vCPUs (Intel Xeon).", "r²SCAN+SOC single point with independent-particle optics (4 atoms, 405 k-points, 25,920-point k-mesh for the optics, 84 bands): 8.6 min on 16 vCPUs (Intel Xeon).", "r²SCAN single point with independent-particle optics (4 atoms, 405 k-points, 25,920-point k-mesh for the optics, 42 bands): 39 s on 16 vCPUs (AMD EPYC).", "r²SCAN single point with independent-particle optics (4 atoms, 196 k-points, 42 bands, k·p interpolation between the k-points): 24 s on 4 vCPUs (Intel Xeon).", "Together these used 2.7 vCPU-hours."]}}